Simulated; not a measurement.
{"formula": "CuCdGaS3", "space_group": "Cm", "property": "doping limits", "method": {"name": "r²SCAN supercells of the charged native defects, at one k-point, corrected for their size, and set against HSE06's band edges", "program": "VASP 6.6.1, with our DFT code for the band edges and the permittivity, and pydefect 0.10.1 for the correction", "known_error": "Where two crystals' limits differed by 0.75 eV or more, the one with the lower value had reached the higher measured carrier density in 26 of 26 p-type pairs, mostly against three oxides, and 36 of 47 n-type ones, and in wide gaps the limits can be too hopeful by 0.7 eV or more."}, "notes": ["The limits are from vacancies of Cu, Cd, Ga and S; interstitial Cu, Cd, Ga and S; the antisites S on Cu, S on Cd, S on Ga, Cu on S, Cd on S, Cd on Cu, Ga on S, Ga on Cu, Ga on Cd, Cu on Cd, Cu on Ga and Cd on Ga. Net charges are in brackets, with any spin. With its electrons paired, each is taken at its usual charges, or, if it has none, at growing charges of both signs, up to one that is too great for it, and beyond 4 only as far as its ions' full charges lead. Unpaired electrons are tried where one of those states has a level for them. A listed state needn't be the defect's stable one anywhere in the gap, and at a high charge may include carriers that the host traps beside it. The supercell has 48 atoms, and its images lie 9.5 Å apart. There, at one mean-value k-point, away from Γ, VASP relaxed 136 defect structures with PBEsol, and then, with r²SCAN, each defect's best at each charge that it held. A relaxation stops, often at its first step in the second functional, once it is predicted to gain under 4 meV more in the first or 8 meV in the second, and that gain is counted. One that runs out of steps may have up to 50 meV left. The size correction (after Kumagai and Oba) uses a static permittivity of 9.8 to 11.1 by axis.", "A limit is the Fermi level at which the first of these native defects costs nothing, and says nothing of whether a dopant dissolves or is shallow.", "The remaining notes are on the crystal's structure and ground state.", "r²SCAN puts Cu's and Ag's filled d levels too high, so such a compound's gap is typically 0.6 to 1.1 eV too narrow, and can close."], "structure": {"cell": {"a": 12.859, "b": 3.847, "c": 5.548, "beta": 115.39}, "sites": [["Cu", "2a", 0, 0, 0], ["Cd", "2a", 0.3315, 0, 0.3166], ["Ga", "2a", 0.6579, 0, 0.6318], ["S", "2a", 0.1497, 0, 0.87], ["S", "2a", 0.5075, 0, 0.2279], ["S", "2a", 0.8307, 0, 0.6121]], "relaxed_in": "r²SCAN", "starting_structure": "a calculated one, made by putting other elements into a structure from the Materials Project or the Crystallography Open Database and relaxing it with the learned potential PET-OMat"}, "values": {"host_band_gap_eV": 1.42, "p_type_limit_above_valence_band_eV": -0.08, "n_type_limit_below_conduction_band_eV": 0.13, "growth_for_these_limits": "the best for each doping"}, "ground_state": {"method": "r²SCAN", "program": "our DFT code", "energy_above_hull_meV_per_atom": 28, "magnetic_order": "none"}, "notes_on_the_results": {"notes": ["Aligned by the mean electrostatic potential, HSE06's valence-band top lies 0.68 eV below r²SCAN's, and its conduction-band bottom 0.17 eV above r²SCAN's, whose gap is 0.57 eV with the supercell's settings. The chemical potentials are bounded by the crystal's competing phases, calculated in our DFT code with r²SCAN at 0 K. Any lower form of its own formula is ignored. These energies put the crystal 28 meV per atom above its competing phases of other formulas, which is within the functional's error, so it is taken as level with them, which narrows the chemical potentials' range or fixes them.", "p-type limit: −0.08 eV, counted from the valence-band top into the gap, and so inside the band. Only with the Fermi level there would Cd on Cu (+) cost nothing. By HSE06's edges that is too near the edge to tell whether p-type doping is hindered. This is with chemical potentials, counted from the elements at 0 K, of −0.66 eV for Cu, −1.62 eV for Cd, −2.19 eV for Ga and 0.00 eV for S, in equilibrium with elemental S, solid CdS from the Materials Project, solid CuGaS₂ from the Materials Project and solid Cu₂GaS₃ from Alexandria. The limit depends on how stable solid Cu₂GaS₃ really is, for which only a predicted structure was used.", "In that growth, with the Fermi level at the valence-band top, the formation energies, in the order in which the donors would pin it, are 0.08 eV for Cd on Cu (+), 0.12 eV for Ga on Cd (+), 0.51 eV for Ga on Cu (2+), 1.17 eV for interstitial Cu (+), 2.45 eV for the S vacancy (2+), 2.53 eV for interstitial Cd (2+), 3.81 eV for interstitial Ga (3+), 1.38 eV for S on Ga (+), 4.55 eV for Cu on S (3+), 1.58 eV for S on Cu (+), 5.09 eV for Ga on S (3+), 3.58 eV for interstitial Ga (2+, spin 1/2), 3.70 eV for Cd on S (2+), 2.00 eV for S on Cd (+, spin 1/2), 2.07 eV for Ga on Cu (+, spin 1/2), 4.82 eV for Ga on S (2+, spin 1/2), 5.32 eV for Cu on S (2+, spin 1/2), 2.85 eV for the S vacancy (+, spin 1/2), 3.53 eV for Cu on S (+), 3.72 eV for interstitial Ga (+), 3.74 eV for interstitial Cd (+, spin 1/2), 4.17 eV for Cd on S (+, spin 1/2) and 4.67 eV for Ga on S (+). Where a defect costs more at a greater charge, by these energies it never takes that charge with the Fermi level in the gap. Cd on Cu (+) has 4 S at 2.49 to 2.55 Å, where Cu had 4 S at 2.28 to 2.33 Å.", "n-type limit: 0.13 eV, counted from the conduction-band bottom into the gap. With the Fermi level there, Cu on Cd (−) costs nothing. By HSE06's edges that is too near the edge to tell whether n-type doping is hindered. This is with chemical potentials, counted from the elements at 0 K, of −0.10 eV for Cu, −0.43 eV for Cd, −0.36 eV for Ga and −1.19 eV for S, in equilibrium with solid CdS from the Materials Project, solid CuGaS₂ from the Materials Project, solid GaS from the Materials Project and solid CdGa₂S₄ from the Materials Project.", "In that growth, with the Fermi level at the conduction-band bottom, the formation energies, in the order in which the acceptors would pin it, are −0.13 eV for Cu on Cd (−), −0.08 eV for the Cu vacancy (−), 0.10 eV for Cd on Ga (−), 0.38 eV for the Cd vacancy (2−), 0.51 eV for Cu on Ga (2−), 1.80 eV for the Ga vacancy (3−), 0.76 eV for Cu on Ga (−, spin 1/2), 2.34 eV for Ga on S (3−), 1.61 eV for the S vacancy (2−), 1.81 eV for the Ga vacancy (2−, spin 1/2), 0.95 eV for the Cd vacancy (−, spin 1/2), 3.02 eV for Cu on S (3−), 4.32 eV for Cu on S (4−, spin 1/2), 2.30 eV for Ga on S (2−, spin 1/2), 5.00 eV for Cd on S (4−), 4.08 eV for Cd on S (3−, spin 1/2), 2.95 eV for Cu on S (2−, spin 1/2), 1.57 eV for Ga on Cd (−), 1.64 eV for the S vacancy (−, spin 1/2), 3.51 eV for Cd on S (2−), 1.87 eV for Ga on S (−), 3.74 eV for interstitial S (2−), 2.18 eV for Cu on S (−), 2.69 eV for Cd on S (−, spin 1/2) and 3.83 eV for interstitial S (−, spin 1/2). Where a defect costs more at a greater charge, by these energies it never takes that charge with the Fermi level in the gap. Cu on Cd (−) has 4 S at 2.31 to 2.34 Å, where Cd had 4 S at 2.51 to 2.58 Å.", "S on Cu (3+), S on Cu (2+), S on Cd (4+), S on Cd (2+), S on Cd (3+), S on Ga (3+), S on Ga (2+), Cd on S (4+), Cd on S (3+), Ga on S (5+) and Ga on S (4+) are left out, since each doesn't hold that charge here, and takes electrons from the valence band or from distant atoms. Whether a defect holds a charge was tested only in PBEsol or r²SCAN, so a state that is left out might be held with the Fermi level between r²SCAN's band edge and HSE06's. The p-type limit lies beyond r²SCAN's own band edge, so such a state could pin the Fermi level sooner. A hole or an electron in a wide orbital that is made of a band's own states is taken to move with that band's edge from r²SCAN to HSE06. The formation energies above include that change, which is 0.68 eV for S on Cd (+, spin 1/2)."]}, "run_times": {"this_property": ["Our DFT code, r²SCAN single point (6 atoms, 64 k-points): 9 s on 4 vCPUs (AMD EPYC).", "Our DFT code, HSE06 single point with band energies (6 atoms, 135 k-points, bands at 1 k-point): 70 s on 16 vCPUs (AMD EPYC).", "Our DFT code, r²SCAN single point with band energies (6 atoms, 144 k-points, bands at 4 k-points): 10 s on 4 vCPUs (AMD EPYC).", "Our DFT code, r²SCAN DFPT Γ-point phonons, permittivity and Born charges with their ground state (6 atoms, 320 k-points, further k-points of its own for the field's response): 63 s on 16 vCPUs (AMD EPYC).", "pydefect, finite-size charge corrections, 184 runs: 1 to 3 s each on 4 vCPUs, summing to 6.9 min.", "Its runs, timed or not, include those on the perfect crystal, and any on an element, but not those behind its hull of competing phases."]}}